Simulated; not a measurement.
{"formula": "CaZn5", "space_group": "Pnma", "property": "Bader charges", "method": {"name": "r²SCAN, with Bader's analysis of the density", "program": "our DFT code", "known_error": "In our tests on over 100 crystals, our DFT code's and VASP's mean charges of an element differed by 0.01 e in the median, and by about 0.3 e at most, in perchlorates, where our DFT code's match a calculation with all the electrons."}, "notes": ["Sites are numbered by element in the order of the structure's list, and are given only where an element's atoms differ by 0.05 e or more.", "A Bader charge is not an oxidation state: in a salt it's usually smaller, and in an alloy it also counts how the atoms share the space.", "Our own script averages the atoms' charges, and gives any maximum of the density on a bond between two like atoms of a non-metal or metalloid to those atoms.", "Electrons between the atoms, as in an electride, count as an atom's unless the density has a maximum there."], "caution": "The crystal's structure or ground state is in some doubt; see the notes after the results.", "structure": {"cell": {"a": 12.825, "b": 5.112, "c": 6.496}, "sites": [["Ca", "4c", 0.0913, 0.25, 0.1612], ["Zn", "4c", 0.2804, 0.25, 0.8637], ["Zn", "4c", 0.2975, 0.25, 0.4804], ["Zn", "4c", 0.4746, 0.25, 0.9036], ["Zn", "8d", 0.1389, 0.4994, 0.6717]], "relaxed_in": "r²SCAN", "starting_structure": "a guess, made by putting other elements into another crystal's structure, and relaxing or resizing it with learned potentials"}, "values": {"mean_charges_e": {"Ca": 1.39, "Zn": -0.28}, "charges_of_unlike_sites_e": {"Zn1": -0.29, "Zn2": -0.35, "Zn3": -0.35, "Zn4": -0.2}, "mean_basin_volumes_Å3": {"Ca": 15.3, "Zn": 18.2}}, "ground_state": {"method": "r²SCAN", "program": "our DFT code", "energy_above_hull_meV_per_atom": 16, "magnetic_order": "none"}, "notes_on_the_results": {"notes": ["The remaining notes are on the crystal's structure and ground state.", "The crystal lies 16 meV per atom above another structure of this formula, one from the Materials Project in space group P6/mmm."]}, "run_times": {"this_property": ["Our DFT code, r²SCAN single point with Bader charges (24 atoms, 210 k-points): 63 s on 16 vCPUs (Intel Xeon)."]}}